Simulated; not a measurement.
{"material": "amorphous SiO₂/largely crystalline HfO₂ with an oxide layer of 75% Sc and 25% Bi", "family": "dipole layers between amorphous silica and largely crystalline hafnia", "design": {"dopant": "Bi", "codopant": "Sc", "share": 75}, "added_cations_1e14_per_cm2": {"Bi": 1.81, "Sc": 5.44}, "method": "Learned potentials made this structure. NEP89 quenched the two films, and PET-MAD relaxed them, and then, with every mass set to 25 u, melted the middle of the stack at 5000 K, held it at 3200 K for 4.5 ps, cooled it to 1400 K in 9 ps and then to 100 K, and relaxed it. r²SCAN at 500 eV (PAW, Γ point, dipole correction) then relaxed it for up to 12 steps, towards 0.12 eV/Å. Atoms tagged 0 stayed where the potentials put them, and those tagged 2 moved as one body. The undoped stacks' and crystalline oxides' values were calculated beforehand in the DFT code, with the same PAW files. A threshold shift is the vacuum step of a blank, which is the same stack with a layer of HfO₂, less this stack's.", "check_against_measurements": "This method missed its check: for six elements, differences between mean shifts were 0.32 V off, where 0.25 was allowed and predicting no change gives 0.44. That supports a large change's direction, and not its size. The other quantities are unchecked. No measured shift was compared for Bi. Measured with Sc alone, in other stacks: −0.05 V for a whole film of its oxide, with fixed charge taken out (Adachi et al., ECS Transactions 11(4), 157, 2007).", "limits": "There is no silicon channel, gate metal or fixed charge, and the layer was put at the interface by hand. The potentials have no explicit long-range electrostatics. PET-MAD's energies favour large dipoles more than r²SCAN's do, so it probably exaggerates differences between layers. The slab's free faces can set its gap. The melt's height is fixed by an assumed volume for each oxide, which the added thickness mostly repeats.", "note": "This is one small glass. Its step scatters from glass to glass by 0.6 to 1.2 V, depending on the layer, so only the mean of many is a prediction. A state's shares are as the DFT code divides it among the atoms, and another division would give other shares.", "zero_of_the_shifts": "The blank only adds HfO₂ to HfO₂, which should shift nothing, yet its vacuum step lies 0.26 ± 0.05 V from that of the stack with no layer, for an unknown cause. So the zero of these shifts is unsure by about that much, and those from the blank were mostly more negative than the measured ones.", "threshold_shift_of_all_cells_V": {"mean": -0.292, "standard_error": 0.066, "cells": 126, "mean_from_the_stack_with_no_layer": -0.022}, "r2SCAN": {"vacuum_step_hafnia_less_silica_eV": -2.044, "slab_gap_eV": 3.937, "highest_filled_state_shares": {"O": 0.92, "Si": 0.02, "Hf": 0.01, "Sc": 0.01, "Bi": 0.03}, "lowest_empty_state_shares": {"O": 0.39, "Si": 0.0, "Hf": 0.58, "Sc": 0.02, "Bi": 0.01}, "threshold_shift_V": 0.1, "largest_force_left_eV_per_angstrom": 0.104, "dopants": {"Bi": {"effective_coordination_number": 3.17, "oxygen_bond_angstrom": 2.131, "share_of_its_oxygens_on_Si": 0.57, "share_of_its_oxygens_on_Hf": 0.29}, "Sc": {"effective_coordination_number": 4.37, "oxygen_bond_angstrom": 2.036, "share_of_its_oxygens_on_Si": 0.74, "share_of_its_oxygens_on_Hf": 0.48}}, "Si_O_Si_bridges": 35, "oxygens_on_one_Si": 26, "O_O_bonds": 0}, "structure_from_the_learned_potentials": {"cell_angstrom": [10.5, 10.5, 29.0], "elements": "O O O O O Si Si O Si Si Si Si O O O O O O Si O O O Si O Si Si O Si Si O O O O O O Si O O O O Si O O O O Si Si Si O O O Si Si Si O O O O O O O Si O O O Si O O Si Si O O Hf Hf O Hf Hf O Hf O O O O O Hf O O O O Hf O O Hf Hf Hf Hf Hf O Hf O O Hf Hf O O O O O O O O Hf O O Hf O Hf O O O O O Hf O O Hf O O O O O Hf O O O O Hf O Hf O O O Hf O Sc Sc O Sc O O O O Bi O O O O O O Sc O Bi Sc Sc", "tags": "11100010101011010011110001001100010111001110101101010011110111000111000021212112221112111112212111112221211122222222222121111112212221112112122211111111111111111111", "positions_angstrom": [[6.316, 1.699, 12.06], [0.933, 8.217, 9.219], [2.522, 0.522, 11.029], [3.056, 2.138, 5.276], [9.836, 2.84, 7.569], [6.588, 8.017, 8.526], [0.334, 7.918, 15.278], [6.633, 6.939, 7.322], [2.536, 8.226, 9.187], [5.746, 5.693, 6.834], [6.839, 2.075, 10.602], [9.728, 3.36, 6.014], [9.256, 9.77, 10.509], [10.006, 5.06, 16.266], [7.892, 8.933, 8.371], [4.434, 2.995, 18.192], [4.562, 0.267, 6.443], [6.863, 2.815, 7.509], [5.795, 6.918, 11.559], [2.135, 3.136, 11.347], [8.012, 3.192, 10.699], [6.362, 7.439, 10.055], [1.737, 2.535, 6.11], [1.404, 1.349, 7.186], [3.181, 6.99, 6.689], [0.28, 6.036, 12.762], [0.522, 5.616, 8.518], [4.098, 9.515, 7.31], [2.451, 9.534, 11.673], [0.877, 9.204, 11.937], [2.936, 9.624, 8.462], [5.341, 8.984, 8.199], [10.031, 4.957, 6.14], [7.319, 0.783, 9.694], [1.696, 6.51, 6.288], [1.448, 1.754, 10.984], [3.074, 8.371, 10.716], [6.735, 8.292, 15.618], [3.284, 7.019, 8.324], [5.412, 4.876, 8.195], [5.381, 1.758, 17.673], [0.685, 1.81, 9.571], [7.119, 6.188, 12.237], [1.871, 3.975, 6.878], [3.811, 2.972, 13.701], [6.883, 3.196, 5.914], [4.732, 9.177, 13.687], [2.585, 2.593, 14.714], [3.531, 8.483, 6.187], [5.472, 8.149, 12.639], [0.426, 2.668, 5.154], [8.046, 8.898, 16.333], [5.512, 3.273, 8.309], [0.095, 1.511, 8.141], [4.636, 5.803, 11.509], [1.012, 9.435, 15.212], [9.98, 6.204, 11.359], [10.498, 7.235, 13.84], [6.562, 4.777, 5.785], [1.584, 1.629, 19.697], [9.265, 10.113, 13.244], [8.452, 10.272, 9.171], [9.449, 0.382, 8.044], [4.343, 6.039, 6.109], [8.344, 2.953, 5.306], [10.079, 10.189, 11.866], [5.562, 2.748, 9.815], [6.284, 1.911, 16.309], [0.892, 5.282, 6.98], [4.426, 1.811, 6.067], [4.299, 2.592, 7.49], [5.72, 2.302, 5.219], [7.475, 1.742, 23.416], [0.583, 3.365, 19.604], [2.222, 0.598, 23.835], [0.623, 7.229, 19.838], [3.975, 1.748, 23.416], [5.742, 9.306, 20.176], [8.263, 1.672, 17.097], [2.22, 5.852, 23.843], [0.472, 3.001, 21.837], [9.222, 8.291, 23.785], [4.204, 8.57, 15.161], [2.005, 4.054, 15.288], [4.02, 5.193, 19.337], [5.727, 0.598, 23.839], [1.349, 3.34, 17.724], [3.691, 8.516, 17.595], [1.127, 2.009, 14.235], [8.811, 5.572, 17.829], [6.668, 1.587, 18.749], [0.47, 5.527, 22.029], [3.97, 7.002, 23.413], [0.465, 10.448, 19.229], [9.223, 9.659, 22.307], [5.204, 7.212, 16.684], [7.621, 8.473, 19.717], [7.099, 6.229, 17.143], [1.625, 5.274, 16.915], [3.546, 5.559, 17.451], [9.22, 5.85, 23.846], [0.472, 1.744, 23.416], [5.724, 9.663, 22.31], [5.42, 0.078, 14.049], [5.722, 5.854, 23.843], [2.18, 9.505, 20.191], [8.05, 3.696, 17.894], [2.295, 4.294, 20.181], [7.475, 0.276, 22.018], [5.722, 3.04, 23.79], [9.223, 3.036, 23.799], [2.222, 9.665, 22.307], [2.219, 8.293, 23.779], [0.472, 8.253, 21.826], [7.473, 6.999, 23.415], [0.472, 0.28, 22.021], [9.222, 4.409, 22.324], [7.482, 2.999, 21.837], [5.719, 8.294, 23.785], [4.351, 0.493, 17.695], [3.973, 8.254, 21.827], [0.42, 5.549, 18.658], [2.978, 9.877, 16.284], [2.644, 6.831, 19.807], [5.826, 4.372, 20.13], [7.36, 3.207, 19.762], [1.424, 7.06, 16.083], [7.477, 8.248, 21.829], [3.971, 5.526, 22.03], [9.599, 1.507, 18.646], [3.976, 0.28, 22.023], [5.722, 4.414, 22.321], [2.224, 3.039, 23.791], [9.872, 4.717, 13.29], [8.837, 6.861, 19.482], [9.366, 7.94, 16.07], [0.471, 7.001, 23.413], [3.256, 9.524, 13.056], [3.927, 8.48, 19.63], [9.221, 0.593, 23.837], [9.183, 4.071, 20.184], [7.474, 5.526, 22.029], [2.22, 4.412, 22.319], [3.974, 3.002, 21.834], [3.275, 4.507, 12.184], [10.456, 3.679, 14.865], [1.826, 5.68, 12.712], [8.156, 4.444, 12.135], [1.587, 0.164, 17.538], [7.578, 9.083, 17.871], [0.159, 1.225, 11.891], [9.305, 2.243, 15.527], [7.135, 5.855, 14.603], [3.099, 1.493, 15.793], [0.393, 8.535, 18.522], [8.612, 10.408, 16.013], [9.176, 9.632, 20.213], [5.164, 5.945, 15.184], [5.172, 6.898, 19.011], [10.197, 0.498, 14.683], [7.059, 3.818, 13.748], [9.81, 6.986, 9.408], [2.678, 1.864, 18.005], [5.767, 2.014, 13.878]]}, "structure_after_r2SCAN": {"cell_angstrom": [10.5, 10.5, 29.0], "elements": "O O O O O Si Si O Si Si Si Si O O O O O O Si O O O Si O Si Si O Si Si O O O O O O Si O O O O Si O O O O Si Si Si O O O Si Si Si O O O O O O O Si O O O Si O O Si Si O O Hf Hf O Hf Hf O Hf O O O O O Hf O O O O Hf O O Hf Hf Hf Hf Hf O Hf O O Hf Hf O O O O O O O O Hf O O Hf O Hf O O O O O Hf O O Hf O O O O O Hf O O O O Hf O Hf O O O Hf O Sc Sc O Sc O O O O Bi O O O O O O Sc O Bi Sc Sc", "tags": "11100010101011010011110001001100010111001110101101010011110111000111000021212112221112111112212111112221211122222222222121111112212221112112122211111111111111111111", "positions_angstrom": [[6.43, 1.548, 11.988], [0.94, 8.227, 9.228], [2.575, 0.456, 11.06], [3.056, 2.138, 5.276], [9.836, 2.84, 7.569], [6.588, 8.017, 8.526], [0.671, 7.59, 15.283], [6.633, 6.939, 7.322], [2.544, 8.224, 9.181], [5.746, 5.693, 6.834], [6.876, 2.007, 10.533], [9.728, 3.36, 6.014], [9.291, 9.74, 10.496], [10.415, 4.69, 16.14], [7.892, 8.933, 8.371], [4.861, 2.697, 18.144], [4.562, 0.267, 6.443], [6.863, 2.815, 7.509], [5.976, 6.733, 11.497], [2.19, 3.038, 11.399], [8.094, 3.071, 10.584], [6.436, 7.355, 10.016], [1.737, 2.535, 6.11], [1.404, 1.349, 7.186], [3.181, 6.99, 6.689], [0.541, 5.825, 12.722], [0.522, 5.616, 8.518], [4.098, 9.515, 7.31], [2.541, 9.464, 11.695], [0.959, 9.167, 11.98], [2.936, 9.624, 8.462], [5.341, 8.984, 8.199], [10.031, 4.957, 6.14], [7.291, 0.716, 9.619], [1.696, 6.51, 6.288], [1.488, 1.676, 10.986], [3.112, 8.314, 10.699], [7.078, 8.012, 15.621], [3.284, 7.019, 8.324], [5.412, 4.876, 8.195], [5.825, 1.479, 17.598], [0.721, 1.771, 9.573], [7.337, 6.012, 12.111], [1.871, 3.975, 6.878], [4.125, 2.675, 13.614], [6.883, 3.196, 5.914], [4.921, 8.97, 13.604], [2.919, 2.245, 14.622], [3.531, 8.483, 6.187], [5.654, 7.97, 12.549], [0.426, 2.668, 5.154], [8.409, 8.564, 16.341], [5.512, 3.273, 8.309], [0.095, 1.511, 8.141], [4.836, 5.602, 11.474], [1.305, 9.109, 15.211], [10.199, 6.044, 11.347], [10.732, 6.982, 13.838], [6.562, 4.777, 5.785], [2.019, 1.252, 19.647], [9.356, 9.968, 13.244], [8.471, 10.243, 9.158], [9.449, 0.382, 8.044], [4.343, 6.039, 6.109], [8.344, 2.953, 5.306], [10.129, 10.119, 11.851], [5.586, 2.739, 9.82], [6.723, 1.665, 16.244], [0.892, 5.282, 6.98], [4.426, 1.811, 6.067], [4.299, 2.592, 7.49], [5.72, 2.302, 5.219], [7.949, 1.309, 23.385], [1.028, 2.995, 19.548], [2.696, 0.166, 23.805], [1.073, 6.795, 19.798], [4.448, 1.316, 23.385], [6.191, 8.875, 20.155], [8.702, 1.351, 17.061], [2.693, 5.419, 23.813], [0.945, 2.569, 21.806], [9.696, 7.859, 23.754], [4.484, 8.247, 15.047], [2.329, 3.71, 15.164], [4.464, 4.76, 19.242], [6.2, 0.165, 23.808], [1.783, 2.971, 17.66], [4.163, 8.22, 17.552], [1.487, 1.628, 14.136], [9.218, 5.273, 17.664], [7.097, 1.278, 18.678], [0.943, 5.094, 21.998], [4.443, 6.569, 23.383], [0.931, 10.056, 19.205], [9.696, 9.227, 22.276], [5.576, 6.856, 16.622], [8.075, 8.077, 19.696], [7.466, 5.843, 16.999], [2.009, 4.899, 16.81], [3.917, 5.191, 17.38], [9.693, 5.417, 23.816], [0.945, 1.312, 23.386], [6.197, 9.23, 22.28], [5.627, -0.152, 14.033], [6.195, 5.421, 23.812], [2.666, 9.129, 20.159], [8.543, 3.382, 17.88], [2.752, 3.893, 20.135], [7.948, -0.156, 21.988], [6.195, 2.608, 23.76], [9.696, 2.604, 23.768], [2.695, 9.233, 22.276], [2.692, 7.86, 23.748], [0.945, 7.82, 21.796], [7.946, 6.566, 23.385], [0.945, -0.153, 21.99], [9.695, 3.976, 22.293], [7.955, 2.567, 21.807], [6.192, 7.862, 23.754], [4.803, 0.213, 17.57], [4.446, 7.821, 21.796], [0.836, 5.163, 18.572], [3.425, 9.58, 16.233], [3.086, 6.428, 19.775], [6.296, 3.989, 20.096], [7.842, 2.847, 19.735], [1.786, 6.704, 16.02], [7.95, 7.816, 21.798], [4.445, 5.094, 22.0], [10.029, 1.112, 18.6], [4.449, -0.153, 21.992], [6.196, 3.982, 22.29], [2.697, 2.607, 23.76], [10.189, 4.455, 13.184], [9.243, 6.462, 19.377], [9.717, 7.558, 16.133], [0.944, 6.568, 23.382], [3.428, 9.389, 13.034], [4.371, 8.059, 19.594], [9.694, 0.161, 23.806], [9.664, 3.657, 20.198], [7.948, 5.093, 21.999], [2.693, 3.98, 22.289], [4.447, 2.569, 21.803], [3.499, 4.303, 12.166], [10.796, 3.339, 14.695], [2.105, 5.549, 12.675], [8.461, 4.302, 11.979], [2.052, -0.216, 17.525], [7.964, 8.728, 17.88], [0.179, 1.164, 11.881], [9.712, 1.906, 15.481], [7.479, 5.616, 14.475], [3.448, 1.203, 15.745], [0.874, 8.128, 18.514], [9.005, 10.059, 16.025], [9.645, 9.221, 20.185], [5.517, 5.645, 15.074], [5.586, 6.482, 18.909], [10.528, 0.157, 14.633], [7.431, 3.603, 13.628], [9.856, 6.97, 9.48], [3.104, 1.516, 17.954], [6.072, 1.787, 13.837]]}, "run_times": ["melt and quench of 2 cells with the learned potential PET-MAD, 64 runs (164 atoms): 3,296 to 5,388 s each on 4 vCPUs (AMD EPYC).", "r²SCAN relaxation, 126 runs (164 atoms): 92 to 1,962 s each on 16 vCPUs (AMD EPYC, Intel Xeon).", "HSE06 single point, 4 runs (164 atoms): 405 to 858 s each on 16 vCPUs (AMD EPYC, Intel Xeon)."]}